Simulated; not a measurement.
{"formula": "ThNi2B2C", "space_group": "I4/mmm", "property": "electron–phonon coupling and superconductivity", "method": {"name": "Harmonic phonons and their coupling to the electrons by linear response in r²SCAN, without spin–orbit coupling, and then the isotropic Eliashberg equations, with an assumed μ* of 0.13, the conventional value (arXiv:cond-mat/9604124), which we take at the phonons' root mean square energy", "program": "dft", "known_error": "In our tests on 39 superconductors it gave 0.3 to 5.5 times the measured transition temperature, and typically 1.3 times, on 20 its λ was typically 1.5 times the value inferred from experiment, and a few metals that hardly superconduct, or don't, got transitions of up to 12 K."}, "notes": ["The mesh of phonons stands for a supercell 11 Å wide. The electrons' smearing of 0.4 eV, with which the phonons were calculated, can hide a weak charge-density wave. For the sums over the Fermi surface, the phonons and their coupling were interpolated onto a much denser mesh.", "Spin–orbit coupling is left out, which may matter with Th.", "In our test, V and two compounds of Ni got three to five times their measured transitions, and other crystals that are rich in V, Cr or Ni may too.", "Our own script gets the gap at 0 K, which is Δ and not 2Δ, from the isotropic transition by Mitrović's fit, the coherence length from that gap, and the penetration depth from λ and the plasma energy, as means over directions for a crystal without defects."], "values": {"electron_phonon_coupling_lambda": 0.78, "lambda_by_the_element_that_moves": {"Th": 0.24, "Ni": 0.27, "B": 0.17, "C": 0.1}, "three_lowest_branches_share_of_lambda_percent": 36, "most_strongly_coupled_share_of_the_zone_that_gives_half_of_lambda_percent": 41, "superconducting_temperature_K": 7.4, "superconducting_temperature_at_other_mu_star_K": {"0.10": 9.7, "0.16": 5.4}, "superconducting_temperature_anisotropic_K": 11, "superconducting_temperature_by_mcmillans_formula_K": 8.5, "superconducting_temperature_by_allen_and_dynes_formula_K": 8.9, "superconducting_gap_meV": 1.2, "gap_spread_percent": 110, "london_penetration_depth_nm": 50, "coherence_length_nm": 48, "sommerfeld_coefficient_with_phonon_enhancement_mJ_per_K2_per_mol_of_formula_units": 13, "states_of_both_spins_at_fermi_level_per_eV_per_atom": 0.54, "plasma_energy_eV": 5.3, "root_mean_square_fermi_speed_1e6_m_per_s": 0.48, "coupling_weighted_logarithmic_mean_phonon_energy_meV": 21, "coupling_weighted_root_mean_square_phonon_energy_meV": 34, "lambda_times_mean_square_phonon_energy_meV2": 920, "phonon_energy_below_which_half_of_lambda_lies_meV": 20, "highest_phonon_energy_meV": 150}, "structure": {"cell": {"a": 3.69, "c": 10.083}, "sites": [["Th", "2a", 0, 0, 0], ["Ni", "4d", 0, 0.5, 0.25], ["B", "4e", 0, 0, 0.3504], ["C", "2b", 0, 0, 0.5]], "relaxed_in": "r²SCAN", "starting_structure": "a calculated one from the Materials Project"}, "measured": ["The measured superconducting critical temperature is 8 K (Lai et al., Physical Review B, 1995)."], "ground_state": {"method": "r²SCAN", "program": "dft", "energy_above_hull_meV_per_atom": 0, "magnetic_order": "none"}, "notes_on_the_results": {"notes": ["The anisotropic transition temperature is from equations that let the gap vary over the Fermi surface, and follow the density of states away from the Fermi level. At a quarter of that temperature, the middle 90% of the states at the Fermi level have gaps of 0.81 to 2.35 meV, a spread of 111% of their mean.", "With an eighth of the points on the mesh for the Fermi surface, λ comes out 1% higher, and the transition 0.2 K higher. The full mesh's density of states is within 3% of the converged one. The phonons' own mesh wasn't refined. The phonons were calculated directly at none of the wavevectors that would double the primitive cell, so an instability there could be missed."]}, "run_times": {"this_property": ["r²SCAN single point, 2 runs (6 atoms): 5 s (147 k-points) and 14 s (1,600 k-points) on 4 vCPUs (Intel Xeon).", "r²SCAN relaxation (6 atoms, 576 k-points, 4 steps): 14 s on 4 vCPUs (Intel Xeon).", "r²SCAN DFPT electron–phonon coupling with its ground state, Boltzmann resistivity and Eliashberg equations (6 atoms, 9×9×9 k-mesh, 3×3×3 q-mesh, 22×22×22 fine k- and q-mesh): 18 min on 60 vCPUs (AMD EPYC).", "Together these used 18 vCPU-hours."]}}